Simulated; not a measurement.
{"formula": "C10H10N2O8", "space_group": "P-1", "property": "orbital make-up of the electronic states", "method": {"name": "r²SCAN+rVV10, with Löwdin's projections of the states", "program": "our DFT code", "known_error": "In our tests on 61 crystals, our DFT code and VASP agreed within 0.05 eV on a centre and 1 point on a share nine times in ten, but another choice of orbitals often changes a share by 10 to 60% of itself, and typically moves a centre by 0.1 eV, or by 0.3 for an early metal's d and 0.7 for a metal's p."}, "notes": ["Our DFT code projects the states on free atoms' orbitals, made orthogonal by Löwdin's method, and our own script averages over energy, so counts and shares are approximate.", "A shell's centre is the mean energy of the middle 80% of its filled states, over all its element's atoms, and its marks are the means around their 10% and 90% points. Its count includes its share of the bonds, so a formally empty shell has one too.", "Energies are from the valence-band top, and states are counted down to −12 eV. A shell may have gaps between its marks, so its centre is a mean and needn't be a level. Weight in a distant band can pull a mark far out, and the centre too.", "The shares of the highest filled and the lowest empty state are means over any states that are degenerate with them. Those within 0.3 eV can differ, since a flatter band nearby can outweigh that state.", "The rest of the states lies in shells that aren't named, such as most elements' outer s, or in no orbital, as between the atoms.", "The remaining notes are on the crystal's structure and ground state.", "In a crystal of molecules, the gap in r²SCAN+rVV10 was typically 35 to 45% narrower than by G₀W₀ in our tests."], "caution": "Some of these results are doubtful; see the notes after them.", "values": {"filled_shells": {"C 2p": {"electrons_per_atom": 2.3, "centre_eV": -5.3, "lower_mark_eV": -9.4, "upper_mark_eV": -1.4}, "H 1s": {"electrons_per_atom": 0.4, "centre_eV": -7.03, "lower_mark_eV": -10.1, "upper_mark_eV": -3.7}, "O 2p": {"electrons_per_atom": 4.7, "centre_eV": -3.93, "lower_mark_eV": -8.1, "upper_mark_eV": -1.1}, "N 2p": {"electrons_per_atom": 3.3, "centre_eV": -4.97, "lower_mark_eV": -9.8, "upper_mark_eV": -0.4}}, "shares_within_0.3_eV_of_the_valence_band_top_percent": {"N 2p": 42, "O 2p": 36, "C 2p": 21, "the rest": 1}, "shares_within_0.3_eV_of_the_conduction_band_bottom_percent": {"C 2p": 68, "N 2p": 14, "O 2p": 13, "the rest": 4}, "shares_of_the_highest_filled_state_percent": {"N 2p": 43, "O 2p": 36, "C 2p": 20, "the rest": 1}, "shares_of_the_lowest_empty_state_percent": {"C 2p": 69, "O 2p": 14, "N 2p": 12, "the rest": 5}}, "structure": {"cell": {"a": 6.203, "b": 9.399, "c": 9.627, "alpha": 82.76, "beta": 87.32, "gamma": 71.97}, "sites": [["C", "2i", 0.0298, 0.2526, 0.485], ["C", "2i", 0.0483, 0.7359, 0.7994], ["C", "2i", 0.0749, 0.7322, 0.9538], ["C", "2i", 0.0821, 0.2457, 0.6318], ["C", "2i", 0.0972, 0.3358, 0.2419], ["C", "2i", 0.1233, 0.8149, 0.5579], ["C", "2i", 0.1373, 0.3297, 0.3843], ["C", "2i", 0.1634, 0.8089, 0.6993], ["C", "2i", 0.2925, 0.3996, 0.4316], ["C", "2i", 0.3296, 0.8755, 0.7501], ["H", "2i", 0.0474, 0.1607, 0.8907], ["H", "2i", 0.1819, 0.395, 0.1653], ["H", "2i", 0.2106, 0.872, 0.481], ["H", "2i", 0.2326, 0.8896, 0.2409], ["H", "2i", 0.2693, 0.3232, 0.7629], ["H", "2i", 0.3051, 0.9943, 0.1227], ["H", "2i", 0.3126, 0.4538, 0.9457], ["H", "2i", 0.4933, 0.5202, 0.3757], ["H", "2i", 0.4737, 0.2884, 0.956], ["H", "2i", 0.5278, 0.9907, 0.6986], ["O", "2i", 0.001, 0.1749, 0.7291], ["O", "2i", 0.06, 0.1476, 0.9964], ["O", "2i", 0.1972, 0.6228, 0.0247], ["O", "2i", 0.3336, 0.355, 0.9153], ["O", "2i", 0.3567, 0.9299, 0.2093], ["O", "2i", 0.3704, 0.865, 0.8746], ["O", "2i", 0.3914, 0.4708, 0.3347], ["O", "2i", 0.4289, 0.9429, 0.6504], ["N", "2i", 0.2269, 0.3191, 0.6595], ["N", "2i", 0.3346, 0.3938, 0.5639]], "relaxed_in": "r²SCAN+rVV10", "starting_structure": "a measured one from the Crystallography Open Database"}, "ground_state": {"method": "r²SCAN+rVV10", "program": "our DFT code", "energy_above_hull_meV_per_atom": 169, "magnetic_order": "none"}, "notes_on_the_results": {"notes": ["What a shell has below the lowest energy that is counted, as in the 2s bands of N, O and F, is left out, so its count can be short. That limit may run through a band here, so the marks and centres of H 1s may depend on it."]}, "run_times": {"this_property": ["Our DFT code, r²SCAN+rVV10 single point with density of states (60 atoms, 45 k-points, 420-point k-mesh for the density of states): 3.5 min on 16 vCPUs (Intel Xeon)."]}}